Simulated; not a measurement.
{"formula": "RbHg2", "space_group": "Imma", "property": "electric field gradients and quadrupole couplings", "method": {"name": "r²SCAN", "program": "dft", "known_error": "These runs use's own PAW data, which differ from the ground state's."}, "notes": ["The gradients are for atoms at rest. Vzz is the tensor's principal value of largest size. A coupling is the size of eQVzz/h, for the isotope's tabulated quadrupole moment Q (Stone, IAEA, INDC(NDS)-0833, 2021).", "Spin–orbit coupling is left out, which can move the gradients at and beside Hg. In our tests it moved some heavy elements' by next to nothing, and Bi's in Bi₂Se₃ by over half.", "We haven't compared a gradient at Hg with measurement, so the known error doesn't cover it."], "caution": "Some of these results are doubtful; see the notes after them.", "values": {"sites": {"Rb": {"Vzz_1e21_V_per_m2": 1.04, "asymmetry": 0.35, "isotope": "87Rb", "quadrupole_coupling_size_MHz": 3.35, "highest_NQR_line_MHz": 1.71}, "Hg": {"Vzz_1e21_V_per_m2": 5.76, "asymmetry": 0.25, "Vzz_axis": "at 74° to its shortest bond (to Hg)", "isotope": "201Hg", "quadrupole_coupling_size_MHz": 53.9, "highest_NQR_line_MHz": 27.2}}}, "structure": {"cell": {"a": 5.357, "b": 8.371, "c": 9.297}, "sites": [["Rb", "4e", 0, 0.25, 0.0537], ["Hg", "8h", 0, 0.0629, 0.6637]], "relaxed_in": "r²SCAN", "starting_structure": "a calculated one from the Materials Project"}, "ground_state": {"method": "r²SCAN", "program": "dft", "energy_above_hull_meV_per_atom": 0, "magnetic_order": "none"}, "notes_on_the_results": {"notes": ["At Rb, a coarser mesh of k-points may change the gradient by up to a quarter, or by 0.04 × 10²¹ V/m² where it is small.", "The remaining notes are on the crystal's structure and ground state.", "Learned potentials relaxed some other structures of this formula and put them higher, and DFT didn't calculate them, so one may still be lower."]}, "run_times": {"this_property": ["r²SCAN single point with electric field gradients (6 atoms, 2,025 k-points): 38 s on 4 vCPUs (AMD EPYC).", "r²SCAN single point with electric field gradients on a coarser k-mesh as a check (6 atoms, 1,008 k-points): 39 s on 4 vCPUs (Intel Xeon).", "Together these used 5.1 vCPU-minutes."]}}